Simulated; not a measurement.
{"formula": "LuZrSb", "space_group": "I4/mmm", "property": "a calculation that gave no result", "of": {"calculation": "the spins' linear response", "settings": {"transition": "Curie", "functional": "r2SCAN"}}, "method": {"name": "the spins' linear response, for the crystal as relaxed in r²SCAN", "program": "dft"}, "notes": ["The remaining notes are on the crystal's structure and ground state.", "A real form can lie above another if it is made at high pressure or temperature. DFT can also misrank two forms, as r²SCAN puts rutile above anatase, and hcp Co above bcc."], "caution": "The crystal's structure or ground state is in some doubt; see the notes after the results.", "structure": {"cell": {"a": 4.239, "c": 16.272}, "sites": [["Lu", "4e", 0, 0, 0.1751], ["Zr", "4c", 0, 0.5, 0], ["Sb", "4e", 0, 0, 0.3636]], "relaxed_in": "r²SCAN", "starting_structure": "a calculated one from the Materials Project"}, "ground_state": {"method": "r²SCAN", "program": "dft", "energy_above_hull_meV_per_atom": 12, "magnetic_order": "ferromagnetic", "kind_of_order_is_decided_in_this_method": false}, "notes_on_the_results": {"notes": ["The calculation in r²SCAN gave no ordering temperature. In this calculation the moments die, so there is nothing to couple.", "The remaining notes are on the crystal's structure and ground state.", "The crystal lies 12 meV per atom above another structure of this formula, one from our own calculations in space group P4/nmm.", "DFT often gives a metal weak moments that the real one lacks, so this one's may not be real."]}, "run_times": {"this_calculation": ["r²SCAN single point (6 atoms, 100 k-points, spin-polarised, light settings): 13 s on 4 vCPUs (AMD EPYC)."]}}